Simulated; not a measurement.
{"formula": "Y5ScN6", "space_group": "C2/m", "property": "point defect", "of": {"defect": "interstitial Sc"}, "method": {"name": "HSE06 supercell at one k-point, with the atoms held where r²SCAN left them after a search in PBEsol, and corrected for its size", "program": "VASP 6.6.1, with our DFT code for the band gap and the permittivities, and pydefect 0.10.1 for the correction"}, "notes": ["Charges from +3 to +1 were calculated, in a supercell of 60 atoms whose images lie 9.7 Å apart. There, at one mean-value k-point, away from Γ, VASP relaxed six defect structures with PBEsol, and then, with r²SCAN, the best at each charge that the defect held. A relaxation stops, often at its first step in the second functional, once it is predicted to gain under 4 meV more in the first or 8 meV in the second, and that gain is counted. One that runs out of steps may have up to 50 meV left. The size correction (after Kumagai and Oba) uses a static permittivity of 94 to 135 by axis.", "Only its likeliest places were calculated, so a lower one may have been missed. Only the nearest neighbours are listed, so longer bonds may be left out.", "A shallow level's depth isn't the hybrid's own, since the model takes its mass and permittivity from the study in r²SCAN."], "caution": "Some of these results are doubtful; see the notes after them.", "structure": {"cell": {"a": 5.923, "b": 10.26, "c": 5.92, "beta": 109.47}, "sites": [["Y", "2a", 0, 0, 0], ["Y", "4g", 0, 0.335, 0], ["Y", "4h", 0, 0.1669, 0.5], ["Sc", "2d", 0, 0.5, 0.5], ["N", "4i", 0.2568, 0, 0.7452], ["N", "8j", 0.2443, 0.3375, 0.7455]], "relaxed_in": "r²SCAN", "starting_structure": "a calculated one from the Alexandria database"}, "values": {"host_band_gap_eV": 1.07, "stable_charges": [3, 2, 1, 0], "further_charges_may_be_stable": true, "transition_levels": [{"charges": "+3/+2", "above_valence_band_eV": 1.07, "below_conduction_band_eV": 0.0, "kind": "shallow donor"}, {"charges": "+2/+1", "above_valence_band_eV": 1.07, "below_conduction_band_eV": 0.0, "kind": "shallow donor"}, {"charges": "+1/0", "above_valence_band_eV": 1.07, "below_conduction_band_eV": 0.0, "kind": "shallow donor"}]}, "ground_state": {"method": "r²SCAN", "program": "our DFT code", "energy_above_hull_meV_per_atom": 35, "magnetic_order": "none"}, "notes_on_the_results": {"notes": ["VASP then ran HSE06 on two of the defect's structures and on the perfect cell, with the atoms held. Those are the states that were stable in r²SCAN or might become so, with any other spin that lay lowest in PBEsol but that neither of the two could hold, and the hybrid hasn't tested any other charge. The valence-band top is the perfect cell's highest level, moved by r²SCAN's step from its k-point to the true top, and the gap of 1.1 eV is HSE06's by our DFT code.", "As the Fermi level rises through the gap, the defect's charge goes from +3 to +2, then +1, then 0. (+3/+2) is shallow: no deeper state of its electron was found, and a hydrogen-like model with a calculated band mass of 0.23 free-electron masses binds it by under 0.01 eV. (+2/+1) is shallow: no deeper state of its electron was found, and a hydrogen-like model with a calculated band mass of 0.23 free-electron masses binds it by under 0.01 eV. (+1/0) is shallow: no supercell had that charge, and a hydrogen-like model with a calculated band mass of 0.23 free-electron masses binds it by under 0.01 eV. No negative state was found to be stable in the gap.", "Counting from the valence-band top, the study from r²SCAN's energies, in the same gap, has (+3/+2) shallow, under 0.01 eV from the conduction-band bottom by a hydrogen-like model; (+2/+1) shallow, under 0.01 eV from the conduction-band bottom by a hydrogen-like model; (+1/0) shallow, under 0.01 eV from the conduction-band bottom by a hydrogen-like model.", "At a charge of +3, it has 4 N at 2.02 to 2.11 Å.", "In HSE06 some of the charge is in a band at a charge of +2, so that state is left out.", "Where Sc has a partly filled d or f shell, its levels are less sure, since its structures and spins come from semilocal functionals, and a hybrid too can misplace such a shell. No run was made at a charge of 0, so a deeper state there isn't ruled out. No run was made at a negative charge, since the search stops where PBEsol shows no level of the defect's own for more electrons, so such a state isn't ruled out.", "These further numbers aren't settled. A state at a charge of +2 isn't counted, since some of the charge is in a band. If it is counted, then by HSE06's own states, at +3 and +2, (+3/+2) lies 0.30 eV inside the conduction band. The energy of so spread an electron depends on the cell. At its one k-point, the perfect crystal's lowest empty level lies 0.65 eV above the conduction-band bottom, and the electron gains up to 0.15 eV by exchange with itself.", "The remaining notes are on the crystal's structure and ground state.", "At its size, the gap in r²SCAN is typically 20 to 40% too narrow, by our tests, and can be under half the real one."], "on_the_method": {"known_error": "This sort of defect wasn't checked systematically, but donors' levels deeper than 0.1 eV were 0.3 eV from measured ones on average, and anion vacancies' 0.5 eV."}}, "run_times": {"this_property": ["Our DFT code, r²SCAN single point (12 atoms, 4×4×4 k-mesh): 7 s on 4 vCPUs (AMD EPYC).", "Our DFT code, HSE06 single point with band energies (12 atoms, 100 k-points, bands at 5 k-points): 63 s on 16 vCPUs (AMD EPYC).", "Our DFT code, r²SCAN single point with band energies (12 atoms, 5×5×5 k-mesh, bands at 4 k-points): 13 s on 4 vCPUs (AMD EPYC).", "Our DFT code, r²SCAN DFPT Γ-point phonons, permittivity and Born charges with their ground state (12 atoms, 135 k-points, 525-point k-mesh for the density and further k-points of its own for the field's response): 1.7 min on 16 vCPUs (AMD EPYC).", "pydefect, finite-size charge corrections, 9 runs: 2 s each on 4 vCPUs (Intel Xeon), summing to 18 s.", "Its runs, timed or not, include those on the perfect crystal, and the semilocal search for the defect's structures."]}}